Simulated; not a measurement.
{"formula": "Rb2BiPuTe4", "space_group": "P2/m", "property": "relaxed structure and formation energy", "method": {"name": "r²SCAN+rVV10", "program": "dft", "known_error": "On compounds of Pa to Cm in our tests, with or without rVV10, it missed over 50 measured formation enthalpies by 0.07 to 0.08 eV per atom and 147 volumes by 2.2% on average."}, "notes": ["A learned potential took the relaxation's first steps, and DFT finished it. No distortion of lower symmetry was looked for, except any that an order of spins or orbitals brings, so the crystal may be unstable against one.", "The values with spin–orbit coupling rest on a further run, with no atom moved and the spins started along c. All the others leave it out. With Pa to Cm we haven't tested the coupling's effect on the formation energy against measurement, and it can differ much between functionals and between programs.", "The hull is built from a list of measured and predicted phases of these elements, in the same method. Most of those were relaxed by a learned potential and then loosely by DFT, which in a few left the potential's cell as it was.", "In our tests the cohesive energies of Th to Cm missed by up to 1 eV per atom.", "Without spin–orbit coupling, which lowers free atoms of Tl, Pb, Bi and Po, the cohesive energy is too high.", "The density takes Pu's mass number as 244.", "A label such as Rb1 counts that element's sites, in the structure's order.", "The formation energy is relative to bcc Rb, rhombohedral Bi, distorted δ-Pu (not its usual form, antiferromagnetic in r²SCAN+rVV10, unlike the real metal) and trigonal Te.", "Our list of phases has no other structure of this formula, so none was compared.", "A partly filled 5f shell has several states in r²SCAN, and a calculation can end in one that is up to 0.1 eV per atom above the lowest, with another gap and another ranking of the magnetic orders.", "The moments on plutonium are the spins alone, without the orbital moment, which opposes the spin and is usually as large or larger. The real moments on plutonium, and their order, may be quite different, or they may vanish. With five 5f electrons plutonium's real moment is about 1 μB at most, and with six it is zero, so a larger spin here doesn't mean a larger real moment.", "Plutonium has no stable isotope, so this crystal is radioactive.", "Its gap is called direct or indirect in the zone of the magnetic cell, which is twice as large as the crystal's primitive cell and folds its bands.", "With moments on an open 5f shell, the gap in r²SCAN+rVV10 was typically one to two thirds of HSE06's in our tests, both without spin–orbit coupling, which may narrow them.", "r²SCAN+rVV10 can choose the wrong magnetic order, or give one to a crystal that really has none."], "structure": {"cell": {"a": 7.947, "b": 4.614, "c": 8.813, "beta": 107.62}, "sites": [["Rb", "1a", 0, 0, 0], ["Rb", "1e", 0.5, 0.5, 0], ["Bi", "1f", 0, 0.5, 0.5], ["Pu", "1g", 0.5, 0, 0.5], ["Te", "2m", 0.2353, 0, 0.7046], ["Te", "2n", 0.2662, 0.5, 0.2956]], "relaxed_in": "r²SCAN+rVV10", "before_relaxation": {"source": "a calculated one from the Alexandria database", "space_group": "P2/m", "cell": {"a": 8.06, "b": 4.629, "c": 8.928, "beta": 107.45}, "sites": [["Rb", "1a", 0, 0, 0], ["Rb", "1e", 0.5, 0.5, 0], ["Bi", "1f", 0, 0.5, 0.5], ["Pu", "1g", 0.5, 0, 0.5], ["Te", "2m", 0.2355, 0, 0.702], ["Te", "2n", 0.27, 0.5, 0.3007]]}}, "values": {"formation_energy_eV_per_atom": -1.088, "energy_above_hull_meV_per_atom": 2, "cohesive_energy_eV_per_atom": 3.33, "band_gap_eV": 0.6, "gap_is_direct": false, "least_direct_gap_eV": 0.84, "density_g_per_cm3": 6.12, "volume_Å3_per_atom": 38.5, "magnetic_order": "antiferromagnetic", "kind_of_order_is_decided_in_this_method": true, "net_moment_μB_per_formula_unit": 0.0, "formation_energy_with_spin_orbit_eV_per_atom": -1.04, "band_gap_with_spin_orbit_eV": 0.53, "dimensions_of_bonding": 3, "is_polar": false, "nearest_neighbours_Å": {"Pu–Te": 3.16, "Bi–Te": 3.17, "Rb–Te": 3.63}, "neighbours": {"Rb1": "6 Te at 3.64 Å [RbTe₆ octahedron, angles 79 to 101°]", "Rb2": "6 Te at 3.63 Å [RbTe₆ octahedron, angles 78 to 102°]", "Bi": "6 Te at 3.17 Å [BiTe₆ octahedron, angles 86 to 94°]", "Pu": "6 Te at 3.16 Å [PuTe₆ octahedron, angles 86 to 94°]", "Te1": "1 Pu at 3.16 Å, 2 Bi at 3.17 Å and 3 Rb (2 at 3.63 and 1 at 3.64 Å)", "Te2": "2 Pu at 3.16 Å, 1 Bi at 3.17 Å and 3 Rb (1 at 3.63 and 2 at 3.64 Å)"}, "lowest_mixture_of_other_formulas": [{"formula": "RbBiTe2", "space_group": "R-3m", "share_of_atoms": 0.5, "formation_energy_eV_per_atom": -0.727, "structure_is_by_analogy": true}, {"formula": "RbPuTe2", "space_group": "R-3m", "share_of_atoms": 0.5, "formation_energy_eV_per_atom": -1.453, "structure_is_by_analogy": true}], "energy_above_that_mixture_meV_per_atom": 2}, "notes_on_the_results": {"notes": ["Through its 6 Te, Bi shares edges with 2 Bi and 4 Pu. Through its 6 Te, Pu shares edges with 4 Bi and 2 Pu. That count leaves out Rb.", "Spin–orbit coupling changes the gap by at most a third, and on average narrows the direct gaps by under a third of the least one, so the bands are taken not to be inverted by it."]}, "run_times": {"relaxation_and_ground_state": ["The learned potential PET-OMat, first guess at the structure, which DFT may not use (8 atoms): 8 s on 4 vCPUs (AMD EPYC).", "r²SCAN+rVV10 single point, 6 runs (8 atoms, spin-polarised): from 2.0 min to 2.6 min (both of those: 48 k-points, light settings) on 4 vCPUs (Intel Xeon), summing to 14 min.", "r²SCAN+rVV10 single point, 9 runs (spin-polarised): from 41 s (16 atoms, 18 k-points, light settings) to 2.8 min (32 atoms, 12 k-points, light settings) on 16 vCPUs (Intel Xeon), summing to 12 min.", "r²SCAN+rVV10 relaxation, 6 runs (spin-polarised): from 1.8 min (8 atoms, 140 k-points, 2 steps) to 3.4 min (16 atoms, 32 k-points, 3 steps) on 16 vCPUs (Intel Xeon), summing to 17 min.", "r²SCAN+rVV10 single point with band energies, 3 runs (16 atoms, spin-polarised): from 98 s (18 k-points, bands at 12 k-points) to 4.4 min (64 k-points, bands at 92 k-points) on 16 vCPUs, summing to 9.8 min.", "r²SCAN+rVV10+SOC single point with band energies, 2 runs (16 atoms, 18 k-points): 22 min (bands at 12 k-points) and 45 min (with a search for the band edges over many further k-points) on 16 vCPUs (Intel Xeon).", "Together these used 29 vCPU-hours."]}}